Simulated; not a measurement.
{"formula": "NiRhCuZn", "space_group": "F-43m", "property": "magnetic ground state among collinear orders", "method": {"name": "r²SCAN", "program": "dft", "known_error": "On metals of V to Ni other than oxides and halides in our tests, it told rightly whether a magnet has a net moment or is an antiferromagnet in 82 of 96, made strong magnets' net moments 14% too large on average, and gave moments to 13 of 22 that have no magnetic order. Its competing phases and elements may have used any of our builds. Put on one zero, their energies agreed within 0.13 meV per atom in nine of ten, but about one magnetic run in fifty ended in another state."}, "notes": ["The moments are spins alone, and a site's is that within a sphere whose radius is about 0.4 of its atom's shortest bond.", "Moments that are too large can reverse the polarisation's sign, as they do in iron.", "In our tests r²SCAN made most magnetic metals' net moments too large, a few by over half. A weak moment can be several times too large, and even a large one may not be real."], "caution": "Some of these results are doubtful; see the notes after them.", "values": {"magnetic_order": "ferromagnetic", "kind_of_order_is_decided_in_this_method": true, "net_moment_μB_per_formula_unit": 0.62, "magnetisation_T": 0.15, "site_moments_μB": {"Ni": 0.47, "Rh": 0.22}, "spin_polarisation_at_fermi_level_percent": -65, "list_of_orders": [{"order": "parallel spins", "energy_meV_per_magnetic_atom": 0}, {"order": "spins opposed in half of the Ni–Ni pairs at 4.11 Å and 2/3 at 5.81 Å (0.3 μB on Ni and 0.1 μB on Rh)", "energy_meV_per_magnetic_atom": 25}, {"order": "spins opposed in 2/3 of the Ni–Ni pairs at 4.11 Å and none at 5.81 Å (0.2 μB on Ni and 0.1 μB on Rh)", "energy_meV_per_magnetic_atom": 27}, {"order": "spins opposed in half of the Ni–Ni pairs at 4.11 Å and all at 5.81 Å (0.3 μB on Ni and no moment on Rh)", "energy_meV_per_magnetic_atom": 28}]}, "structure": {"cell": {"a": 5.808}, "sites": [["Ni", "4a", 0, 0, 0], ["Rh", "4b", 0.5, 0.5, 0.5], ["Cu", "4c", 0.25, 0.25, 0.25], ["Zn", "4d", 0.75, 0.75, 0.75]], "relaxed_in": "r²SCAN", "starting_structure": "a calculated one from the Alexandria database"}, "ground_state": {"method": "r²SCAN", "program": "dft", "energy_above_hull_meV_per_atom": 102}, "notes_on_the_results": {"notes": ["By their coarse meshes of k-points, the list's energies can be several meV off.", "The polarisation is averaged over about 0.1 eV, and is negative since it favours the minority spin.", "This is the lowest state found from ten collinear starts. The list's distances and energies, per Ni, are from rougher runs with fewer k-points, on the structure relaxed from parallel spins. With the full k-points, and relaxed only where that promised a gain, the best other state of short period (spins opposed in 2/3 of the pairs at 4.11 Å and none at 5.81 Å) lies 30 meV per Ni higher. An order that turns over less often, as with two layers up and two down, or unevenly, as with one spin in four, lies closer to parallel spins, at +25 meV per Ni in the rougher runs, but isn't counted as the best other state. The list leaves out the state without moments, which lies at +29."]}}